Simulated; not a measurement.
{"formula": "CsAu2AsSe4", "space_group": "I222", "property": "effective masses", "method": {"name": "r²SCAN+rVV10 without spin–orbit coupling or phonons, as the bare bands' conductivity masses, averaged over each edge's carriers at 300 K", "program": "The DFT code and BoltzTraP2 26.3.1", "known_error": "In our tests against HSE06 with spin–orbit coupling, r²SCAN's mean masses were 8% off for the electrons of 12 semiconductors and 13% off for the holes of nine, which were mostly too light."}, "notes": ["A carrier's mass is the harmonic mean over directions.", "The distance to the next band is the least at one k-point, among the states within 0.1 eV of the edge.", "Spin–orbit coupling on its heavy atoms can change the masses markedly.", "Coordinates of k are in the reciprocal axes of the conventional cell."], "caution": "The crystal's structure or ground state is in some doubt; see the notes after the results.", "structure": {"cell": {"a": 6.475, "b": 8.412, "c": 9.067}, "sites": [["Cs", "2a", 0, 0, 0], ["Au", "4j", 0, 0.5, 0.1667], ["As", "2c", 0, 0, 0.5], ["Se", "8k", 0.1974, 0.1692, 0.3479]], "relaxed_in": "r²SCAN+rVV10", "starting_structure": "a calculated one from the Alexandria database"}, "values": {"electron_mass_mₑ": 1.0, "electron_masses_by_direction_mₑ": {"along c": 0.85, "along b": 1.0, "along a": 1.4}, "electron_density_of_states_mass_mₑ": 1.1, "effective_density_of_conduction_states_at_300_K_per_cm3": 2.8e+19, "conduction_bottom_at": "zone-boundary point k = (0, 0, 1)", "distance_to_the_next_conduction_band_eV": 1.47, "hole_mass_mₑ": 0.72, "hole_masses_by_direction_mₑ": {"along b": 0.48, "along c": 0.62, "along a": 2.2}, "hole_density_of_states_mass_mₑ": 0.87, "effective_density_of_valence_states_at_300_K_per_cm3": 2.1e+19, "valence_top_at": "zone-boundary point k = (0, 0, 1)", "distance_to_the_next_valence_band_eV": 0.34}, "ground_state": {"method": "r²SCAN+rVV10", "program": "dft", "energy_above_hull_meV_per_atom": 57, "magnetic_order": "none"}, "notes_on_the_results": {"notes": ["The remaining notes are on the crystal's structure and ground state.", "At its size, the gap in r²SCAN+rVV10 is typically 20 to 40% too narrow, by our tests, and can be under half the real one."]}, "run_times": {"this_property": ["r²SCAN+rVV10 single point with band energies, 2 runs (8 atoms, 96 k-points): 27 s (bands at 6 k-points) and 50 s (bands at 51 k-points) on 4 vCPUs (Intel Xeon).", "r²SCAN+rVV10 single point with band energies, 4 runs (8 atoms, 96 k-points): from 14 s (bands at 191 k-points) to 58 s (bands at 320 k-points) on 16 vCPUs, summing to 2.4 min.", "BoltzTraP2, band interpolation and Boltzmann transport (8 atoms, 3 bands, 444 irreducible k-points): 13 s on 4 vCPUs (AMD EPYC).", "Together these used 44 vCPU-minutes."]}}